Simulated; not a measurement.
{"formula": "La4Ir3Ga16", "space_group": "P4/mmm", "property": "Mössbauer parameters", "of": {"nucleus": "193Ir"}, "method": {"name": "r²SCAN", "program": "dft", "known_error": "These runs use's own PAW data, which differ from the ground state's."}, "notes": ["Spin–orbit coupling is left out, which can move the gradients at and beside Ir. In our tests it moved some heavy elements' by next to nothing, and Bi's in Bi₂Se₃ by over half."], "values": {"sites": {"Ir1": {"isomer_shift_mm_per_s": -0.6, "quadrupole_splitting_mm_per_s": -1.3, "Vzz_1e21_V_per_m2": -8.4, "asymmetry": 0, "Vzz_axis": "along c (towards a neighbouring Ga)"}, "Ir2": {"isomer_shift_mm_per_s": -0.09, "quadrupole_splitting_mm_per_s": 1.0, "Vzz_1e21_V_per_m2": 6.34, "asymmetry": 0.33, "Vzz_axis": "at right angles to c"}}, "mean_isomer_shift_mm_per_s": -0.26}, "structure": {"cell": {"a": 6.253, "c": 11.459}, "sites": [["La", "4i", 0, 0.5, 0.1965], ["Ir", "1a", 0, 0, 0], ["Ir", "2e", 0, 0.5, 0.5], ["Ga", "2g", 0, 0, 0.2255], ["Ga", "2h", 0.5, 0.5, 0.1893], ["Ga", "4j", 0.2892, 0.2892, 0], ["Ga", "8r", 0.2453, 0.2453, 0.3857]], "relaxed_in": "r²SCAN", "starting_structure": "a guess, made by putting other elements into a known structure and scaling its cell"}, "ground_state": {"method": "r²SCAN", "program": "dft", "energy_above_hull_meV_per_atom": 22, "magnetic_order": "none"}, "notes_on_the_results": {"notes": ["The parameters are for atoms at rest. Velocities are for the γ ray of 73 keV. The splitting has the sign of eQVzz, for the ground level's tabulated quadrupole moment Q of +751 mb (Stone, IAEA, INDC(NDS)-0833, 2021). A site's number counts its element's sites in the structure's order.", "By Löwdin's projections in the DFT code, Ir1's d orbitals hold 8.03 electrons, and dxy + dx²−y² − (dxz + dyz)/2 − dz² is −0.04, with z along the axis of Vzz; Ir2's d orbitals hold 8.06 electrons, and dxy + dx²−y² − (dxz + dyz)/2 − dz² is 0.00, with z along the axis of Vzz. These counts move charge from anions to cations, so they compare only between sites with like neighbours, and to about 0.03 electron. A positive imbalance makes Vzz more positive, but uneven p orbitals, which aren't counted, often outweigh it.", "The isomer shift is against Ir metal, from the density at the nucleus by a straight line that is fitted to the measured shifts of 7 sites. So few sites make the known error itself unsure, and five of them are complex ions, which we calculated in salts of our own choice."]}, "run_times": {"this_property": ["r²SCAN single point with electric field gradients (23 atoms, 400 k-points): 2.3 min on 4 vCPUs (Intel Xeon).", "r²SCAN single point with electric field gradients on a coarser k-mesh as a check (23 atoms, 192 k-points): 79 s on 4 vCPUs (Intel Xeon).", "r²SCAN single point (23 atoms, 192 k-points): 37 s on 16 vCPUs (Intel Xeon).", "Together these used 24 vCPU-minutes."]}}